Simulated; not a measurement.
{"formula": "Ca2MnWO6", "space_group": "R3", "property": "orbital make-up of the electronic states", "method": {"name": "r²SCAN+U (U = 1.7 eV on Mn and 3 eV on W), with Löwdin's projections of the states", "program": "our DFT code", "known_error": "In our tests on eleven compounds of Cr to Ni, VASP's U, which acts on other orbitals than our DFT code's, gave the d states 1 to 9 points more of the valence edge, in one made the lowest empty state another band's, and moved the d states' centre up by up to 0.4 eV and the anion's p down by up to 0.6 in the five where those were compared, while another choice of orbitals often changes a share by 10 to 60% of itself."}, "notes": ["Our DFT code projects the states on free atoms' orbitals, made orthogonal by Löwdin's method, and our own script averages over energy, so counts and shares are approximate.", "A shell's centre is the mean energy of the middle 80% of its filled states, over all its element's atoms, and its marks are the means around their 10% and 90% points. Its count includes its share of the bonds, so a formally empty shell has one too.", "What a shell has below the lowest energy that is counted, as in the 2s bands of N, O and F, is left out, so its count can be short.", "Energies are from the valence-band top, and states are counted down to −12 eV. A shell may have gaps between its marks, so its centre is a mean and needn't be a level. Weight in a distant band can pull a mark far out, and the centre too.", "The U lowers the filled states of the shell that it acts on and raises the empty ones, so these figures depend on its size.", "The shares of the highest filled and the lowest empty state are means over any states that are degenerate with them. Those within 0.3 eV can differ, since a flatter band nearby can outweigh that state.", "The rest of the states lies in shells that aren't named, such as most elements' outer s, or in no orbital, as between the atoms. Most metals' empty p shells aren't projected on, so their neighbours' counts and shares take in part of that weight.", "The empty d shell of Ca is projected on for the shares, and not for the counts.", "The d shell of Ca is wide enough to take in part of the neighbours' states, so its weight in the filled states can be too high.", "These states are calculated without spin–orbit coupling, which would split W 5d.", "The remaining notes are on the crystal's structure and ground state.", "In our tests on oxides of divalent Mn or Ni, the gap in r²SCAN with a U was mostly too narrow, by up to 1.8 eV.", "With spin–orbit coupling a gap in r²SCAN+U is usually too narrow, so it needn't be nearer the real one than the gap without.", "r²SCAN+U can choose the wrong magnetic order, or give one to a crystal that really has none."], "caution": "The crystal's structure or ground state is in some doubt; see the notes after the results.", "structure": {"cell": {"a": 5.558, "c": 13.85}, "sites": [["Ca", "3a", 0, 0, 0], ["Ca", "3a", 0, 0, 0.4999], ["Mn", "3a", 0, 0, 0.2327], ["W", "3a", 0, 0, 0.7256], ["O", "9b", 0.0129, 0.418, 0.4625], ["O", "9b", 0.0888, 0.7211, 0.3035]], "relaxed_in": "r²SCAN+U (U = 1.7 eV on Mn and 3 eV on W)", "starting_structure": "a calculated one from the Materials Project"}, "values": {"filled_shells": {"Mn 3d": {"electrons_per_atom": 5.2, "centre_eV": -2.28, "lower_mark_eV": -4.9, "upper_mark_eV": -0.2}, "W 5d": {"electrons_per_atom": 3.0, "centre_eV": -5.52, "lower_mark_eV": -6.3, "upper_mark_eV": -3.8}, "O 2p": {"electrons_per_atom": 5.1, "centre_eV": -3.54, "lower_mark_eV": -5.9, "upper_mark_eV": -1.7}}, "shares_within_0.3_eV_of_the_valence_band_top_percent": {"Mn 3d": 52, "O 2p": 39, "W 5d": 4, "Ca 3d": 1, "the rest": 5}, "shares_within_0.3_eV_of_the_conduction_band_bottom_percent": {"W 5d": 61, "O 2p": 24, "Ca 3d": 5, "Mn 3d": 4, "the rest": 7}, "shares_of_the_highest_filled_state_percent": {"Mn 3d": 51, "O 2p": 42, "W 5d": 1, "Ca 3d": 1, "the rest": 5}, "shares_of_the_lowest_empty_state_percent": {"W 5d": 58, "O 2p": 24, "Mn 3d": 5, "Ca 3d": 5, "the rest": 8}}, "ground_state": {"method": "r²SCAN+U", "program": "our DFT code", "energy_above_hull_meV_per_atom": 25, "magnetic_order": "antiferromagnetic"}, "notes_on_the_results": {"notes": ["The remaining notes are on the crystal's structure and ground state.", "The crystal lies 25 meV per atom above another structure of this formula, one from the Materials Project in space group P2_1/c."]}, "run_times": {"this_property": ["Our DFT code, r²SCAN+U single point with density of states, 2 runs (20 atoms, 108 k-points, 864-point k-mesh for the density of states, spin-polarised): 5.8 to 11 min each on 16 vCPUs (AMD EPYC).", "Of these, the runs added for the analysis of the shells (methods run: r²SCAN+U) used 2.9 vCPU-hours.", "Of these, the runs added for the analysis of the band edges (methods run: r²SCAN+U) used 92 vCPU-minutes.", "A calculation may also rest on runs that weren't added for it."]}}